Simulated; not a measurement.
{"property": "XPS core-level shifts at a defect", "host": "α-Al₂O₃", "formula": "Al2O3", "space_group": "R-3c", "defect": "Ge on a site of Al next to Zr on a site of Al", "symbol": "Ge_Al–Zr_Al(0)", "charge": 0, "series": ["Core-level shifts of Ge in α-Al₂O₃", "Core-level shifts of Zr in α-Al₂O₃", "Core-level shifts of the host's atoms around a guest on a site of Al next to Zr on a site of Al in α-Al₂O₃"], "method": "Every value is calculated by DFT, and not measured, in the plane-wave PAW program VASP 6.6.1. The cell has 190 sites, on a lattice from r²SCAN in our DFT code, with one mean-value k-point, a cutoff of 410 eV, a finer grid for the density than usual and the PAW files Al_GW, Ge_d_GW, O and Zr_sv. The start is the lowest state of this charge in an earlier search of many sites, shapes and spins, in r²SCAN and HSE06. Its relaxation is in the meta-GGA r²SCAN, as a closed shell. That state's bonds, charges and core levels are used to choose at most three atoms, within 5.5 Å of the defect. On that structure, r²SCAN, the screened hybrid HSE06 and the GGA PBEsol give each one's binding energy as the difference of two total energies (ΔSCF), without and with a whole core hole. Its electron leaves the cell, the valence electrons relax, and the atoms and the other core electrons are held. The hole has no spin, and there is no spin–orbit coupling. Such an energy holds a constant of the PAW file, so only its shift is given, from a reference in the same supercell. Our own code aligns each cell with the perfect one by its far atoms' core levels, and takes out the potential of a charged defect's images, as Kumagai and Oba's point charges (Phys. Rev. B 89, 195205) in the crystal's calculated static permittivity. Bader charges are from critic2, with the smooth valence density summed in the whole density's basins, so they can differ from all-electron ones. The warm-ups start from neutral atoms' density, which in a charged cell draws a harmless warning from VASP's mixer (BRMIX).", "definitions": "A positive shift is to a higher binding energy. It's that between two peaks of one sample, with one Fermi level, in the limit of few defects. A defect that moves the Fermi level also moves all the peaks together, which isn't counted. A charged defect's own potential is counted, with no screening by free carriers or by a nearby defect of the other sign. The initial-state part is from the Kohn–Sham core level in the ground state, and the screening part is the rest, which is negative where the electrons screen the hole better than at the reference. The final state is the one that an SCF with a closed shell reached, and there are no satellites, widths or intensities. Few atoms lie beside a dilute defect, so a shift doesn't show that its peak could be seen. A small v is a vacancy.", "lab_check": "This method missed its lab check, whose mark was a mean miss of 25%. On 36 shifts of a host's atom with one or two known bonds changed, r²SCAN's mean miss was 0.63 eV, or 56% of the measured shifts' mean size (59% in HSE06 and 52% in PBEsol). Of the 34 that were measured at 0.3 eV or more, it gave 33 the right sign and 1 almost no shift, but it gave the smaller shift of Si–H in silicon the wrong sign. All are lines of O, C, Si, Ge or As, so no metal's line was checked, and none was measured at a lone defect in a bulk crystal. They are of the same bond at a surface, at an interface or in a film, where its strain, screening and charge differ. Our shift was too large in 13 of the 14 where our defect was charged (mostly O–H), and too small in 15 of the 22 where it was neutral. On 6 shifts between two forms of a guest, mostly in heavily doped or implanted samples, r²SCAN's mean miss was 2.55 eV (89%), with every sign right. Most of that miss is from two shifts in SiO₂ between forms of opposite charge, which it made about 2.5 times too large.", "known_error": "In our tests in r²SCAN, a cell about twice as large moved 35 shifts at 16 charged defects by a mean 0.02 eV (1.5% of their mean size) and at most 0.08, and 12 shifts at 6 neutral ones by a mean 0.04 eV (6%) and at most 0.15, at a deep defect in silicon. A cutoff of 600 eV with harder PAW files for the light elements moved 20 shifts by a mean 0.01 eV (0.7%). Like atoms' core levels in the perfect cells differ by up to 0.04 eV, and mostly by under 0.01, so a shift of under 0.1 eV means little. Searching 61 defects again, with three times the random moves, found a lower state at 7 of their 183 stable charges (4%).", "lines": [{"line": "Ge 2p", "atom": "Ge1", "which": "the defect's own Ge", "neighbours_in_r²SCAN": "3 O at 1.87 Å", "Bader_charge_in_r²SCAN_e": 1.48, "against": "the line of Ge_Al(+1) in the same crystal", "shift_eV": {"r²SCAN": -2.24, "HSE06": -2.25, "PBEsol": -2.1}, "agreement_between_methods": "The three methods agree on the sign. They span 0.15 eV, or 7% of their mean size.", "parts_in_r²SCAN_eV": {"initial_state": -1.87, "screening": -0.37}, "alignment_and_images_included_in_r²SCAN_eV": -0.24, "reference_sites_in_r²SCAN": [{"neighbours": "6 O at 1.85 to 1.96 Å", "Bader_charge_e": 2.52}]}, {"line": "Zr 3d", "atom": "Zr2", "which": "the defect's own Zr", "neighbours_in_r²SCAN": "6 O at 2.05 to 2.14 Å and 1 Ge at 2.55 Å", "Bader_charge_in_r²SCAN_e": 2.5, "against": "the line of Zr_Al(+1) in the same crystal", "shift_eV": {"r²SCAN": -1.98, "HSE06": -2.08, "PBEsol": -1.83}, "agreement_between_methods": "The three methods agree on the sign. They span 0.25 eV, or 13% of their mean size.", "parts_in_r²SCAN_eV": {"initial_state": -1.55, "screening": -0.43}, "alignment_and_images_included_in_r²SCAN_eV": -0.34, "reference_sites_in_r²SCAN": [{"neighbours": "6 O at 1.98 to 2.15 Å", "Bader_charge_e": 2.64}]}, {"line": "O 1s", "atom": "O6", "which": "the O whose bonds the defect changes most, or one of several such, which is on or near a site of its own, 2.0 Å from the nearest part of the defect", "neighbours_in_r²SCAN": "2 Al at 1.78 Å and 1 Zr at 2.05 Å", "Bader_charge_in_r²SCAN_e": -1.54, "against": "the line of O in the perfect crystal", "shift_eV": {"r²SCAN": -1.02, "HSE06": -1.0, "PBEsol": -0.96}, "agreement_between_methods": "The three methods agree on the sign. They span 0.06 eV, or 6% of their mean size.", "parts_in_r²SCAN_eV": {"initial_state": -0.61, "screening": -0.41}, "alignment_and_images_included_in_r²SCAN_eV": 0.1, "reference_sites_in_r²SCAN": [{"neighbours": "4 Al at 1.86 to 1.97 Å", "Bader_charge_e": -1.68}]}], "structure_in_r²SCAN": {"shape": "One Ge lies on a 6-fold site of Al, with 3 O at 1.87 Å. One Zr lies 0.33 Å from a 6-fold site of Al, with 6 O at 2.05 to 2.14 Å and 1 Ge at 2.55 Å. Those two atoms are 2.55 Å apart.", "largest_force_eV_per_Å": 0.02, "nearest_and_most_shifted_atoms": {"columns": "atom, x, y and z (Å from the defect's middle), Bader charge (e), and initial-state shift (eV; Al 2p, Ge 2p, O 1s and Zr 3d) from its own site in the perfect crystal, or for one of the defect's own atoms from its reference", "rows": ["Ge1 0.000 0.000 1.275 +1.48 -1.87", "Zr2 0.000 0.000 -1.275 +2.50 -1.55", "O3 -0.761 1.555 1.976 -1.55 +0.68", "O4 1.728 -0.119 1.976 -1.55 +0.68", "O5 -0.967 -1.438 1.976 -1.55 +0.67", "O6 -1.855 -0.031 -0.404 -1.54 -0.61", "O7 0.901 1.621 -0.403 -1.54 -0.61", "O8 0.953 -1.591 -0.402 -1.54 -0.61", "O9 1.769 0.141 -2.469 -1.60 -0.16", "O10 -1.007 1.461 -2.469 -1.60 -0.16", "O11 -0.762 -1.603 -2.469 -1.60 -0.16", "Al12 2.504 1.457 -1.164 +2.52 -0.24", "Al13 -2.514 1.439 -1.164 +2.52 -0.24", "Al14 0.010 -2.897 -1.164 +2.52 -0.24", "Al15 0.027 2.845 0.559 +2.52 -0.01", "Al16 2.450 -1.447 0.559 +2.52 -0.01"]}, "references": {"Ge_Al(+1)": "One Ge lies on a 6-fold site of Al, with 6 O at 1.85 to 1.96 Å.", "Zr_Al(+1)": "One Zr lies on a 6-fold site of Al, with 6 O at 1.98 to 2.15 Å."}, "primitive_cell_Å": ["-4.7596 0.0000 0.0000", "2.3798 -4.1219 0.0000", "-2.3798 1.3740 4.3321"], "supercell_matrix": [[-2, -3, -1], [0, 2, -1], [3, 0, -1]], "nearest_image_Å": 12.7}, "run_times": ["r²SCAN relaxation in VASP, with core levels and a triplet's single point, 3 runs (190 atoms): 533 to 1,007 s each on 16 vCPUs (AMD EPYC, Intel Xeon).", "r²SCAN relaxation of the perfect cell in VASP, with core levels (190 atoms): 185 s on 16 vCPUs (Intel Xeon).", "r²SCAN single point in VASP, and its Bader charges in critic2, 4 runs (190 atoms): 283 to 443 s each on 16 vCPUs (AMD EPYC, Intel Xeon).", "r²SCAN single points without a core hole and with each, in VASP, from a semilocal warm-up, 4 runs (190 atoms): 386 to 1,227 s each on 16 vCPUs (AMD EPYC, Intel Xeon).", "HSE06 single point without a core hole, in VASP, from a semilocal warm-up, 4 runs (190 atoms): 898 to 1,235 s each on 16 vCPUs (AMD EPYC).", "HSE06 single point with a core hole, in VASP, from a semilocal warm-up, 6 runs (190 atoms): 1,218 to 1,605 s each on 16 vCPUs (AMD EPYC, Intel Xeon).", "PBEsol single points without a core hole and with each, in VASP, from a semilocal warm-up, 4 runs (190 atoms): 163 to 639 s each on 16 vCPUs (AMD EPYC).", "PBEsol single point without a core hole, in VASP, from a semilocal warm-up (190 atoms): 137 s on 16 vCPUs (AMD EPYC)."]}